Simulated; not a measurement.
{"formula": "RuTe2", "space_group": "Pnnm", "property": "point defect", "of": {"defect": "Sb on Te's site"}, "method": {"name": "HSE06 supercell at one k-point, with the atoms held where r²SCAN left them after a search in PBEsol, and corrected for its size", "program": "VASP 6.6.1, with our DFT code for the band gap and the permittivities, and pydefect 0.10.1 for the correction", "known_error": "Only two deep acceptors' levels were checked, which were 0.06 and 0.13 eV deeper than measured."}, "notes": ["Charges from +1 to −1 were calculated, in a supercell of 48 atoms whose images lie 10.7 Å apart. There, at one mean-value k-point, away from Γ, VASP relaxed nine defect structures with PBEsol, and then, with r²SCAN, the best at each charge that the defect held. A relaxation stops, often at its first step in the second functional, once it is predicted to gain under 4 meV more in the first or 8 meV in the second, and that gain is counted. One that runs out of steps may have up to 50 meV left. The size correction (after Kumagai and Oba) uses a static permittivity of 19 to 28 by axis.", "This method can miss carriers that trap themselves on low-spin Co in its oxides, so it may miss one on Ru here, and a shallow level may in truth be deep.", "Only the nearest neighbours are listed, so longer bonds may be left out.", "A shallow level's depth isn't the hybrid's own, since the model takes its mass and permittivity from the study in r²SCAN."], "caution": "Some of these results are doubtful; see the notes after them.", "values": {"host_band_gap_eV": 1.08, "stable_charges": [0, -1], "further_charges_may_be_stable": true, "transition_levels": [{"charges": "0/-1", "above_valence_band_eV": 0.01, "below_conduction_band_eV": 1.07, "kind": "shallow acceptor"}]}, "structure": {"cell": {"a": 5.334, "b": 6.441, "c": 4.039}, "sites": [["Ru", "2a", 0, 0, 0], ["Te", "4g", 0.2196, 0.3671, 0]], "relaxed_in": "r²SCAN", "starting_structure": "a measured one from the Crystallography Open Database"}, "ground_state": {"method": "r²SCAN", "program": "our DFT code", "energy_above_hull_meV_per_atom": 0, "magnetic_order": "none"}, "notes_on_the_results": {"notes": ["VASP then ran HSE06 on three of the defect's structures and on the perfect cell, with the atoms held. Those are the states that were stable in r²SCAN or might become so, and the hybrid hasn't tested any other charge. The valence-band top is the perfect cell's highest level, moved by r²SCAN's step from its k-point to the true top, and the gap of 1.1 eV is HSE06's by our DFT code. These values leave out spin–orbit coupling, which narrows the ground state's gap by 0.06 eV.", "The study in r²SCAN has these doubts. At a charge of +1, but for the move of the valence-band top to HSE06's, holes are bound hardly more deeply than in the perfect crystal, if at all, and may lie on the host. So that charge isn't counted. Whether a charge more positive than −1 is stable isn't known, since that turns on an energy that this method can't give. The hybrid ran only on its structures, so a level beside a charge of +1 isn't settled here either.", "As the Fermi level rises through the gap, the defect's charge goes from 0 to −1. (0/−1) is shallow: no deeper state of its hole was found, and a hydrogen-like model with a calculated band mass of 0.42 free-electron masses binds it by roughly 0.01 eV. No positive state was found to be stable in the gap (though the crossing (+1/−1) lies only 0.08 eV inside the valence band).", "Counting from the valence-band top, the study from r²SCAN's energies, in the same gap, has (+1/−1) at 0.07 eV. Not all of that study's levels are settled.", "At a charge of −1, it has 3 Ru at 2.66 Å and 1 Te at 2.88 Å, where Te had 3 Ru at 2.65 Å and 1 Te at 2.90 Å.", "The remaining notes are on the crystal's structure and ground state.", "Without spin–orbit coupling, a narrow gap in r²SCAN of a compound of Sb, Te, Hg or Tl can be too wide as well as too narrow."]}, "run_times": {"this_property": ["Our DFT code, r²SCAN single point (6 atoms, 72 k-points): 5 s on 4 vCPUs (Intel Xeon 6975P-C).", "Our DFT code, HSE06 single point with band energies (6 atoms, 128 k-points, bands at 5 k-points): 91 s on 16 vCPUs (AMD EPYC).", "Our DFT code, r²SCAN single point with band energies (6 atoms, 180 k-points, bands at 4 k-points): 10 s on 4 vCPUs (Intel Xeon Platinum 8488C).", "Our DFT code, r²SCAN DFPT Γ-point phonons, permittivity and Born charges with their ground state (6 atoms, 160 k-points, further k-points of its own for the field's response): 82 s on 4 vCPUs (AMD EPYC 9R45).", "pydefect, finite-size charge corrections, 10 runs: 2 to 4 s each on 4 vCPUs, summing to 24 s.", "Its runs, timed or not, include those on the perfect crystal, and the semilocal search for the defect's structures."]}}